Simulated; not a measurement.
{"formula": "Ta3SeIBr6", "space_group": "P3m1", "property": "Bader charges", "method": {"name": "r²SCAN+rVV10, with Bader's analysis of the density", "program": "our DFT code", "known_error": "In our tests on over 100 crystals, our DFT code's and VASP's mean charges of an element differed by 0.01 e in the median, and by about 0.3 e at most, in perchlorates, where our DFT code's match a calculation with all the electrons."}, "notes": ["Sites are numbered by element in the order of the structure's list, and are given only where an element's atoms differ by 0.05 e or more.", "A Bader charge is not an oxidation state: in a salt it's usually smaller, and in an alloy it also counts how the atoms share the space.", "Our own script averages the atoms' charges, and gives any maximum of the density on a bond between two like atoms of a non-metal or metalloid to those atoms.", "The values leave out spin–orbit coupling."], "caution": "The crystal's structure or ground state is in some doubt; see the notes after the results.", "values": {"mean_charges_e": {"Ta": 1.51, "Se": -0.74, "I": -0.47, "Br": -0.55}, "charges_of_unlike_sites_e": {"Br1": -0.59, "Br2": -0.51}, "mean_basin_volumes_Å3": {"Ta": 14.4, "Se": 28.4, "I": 36.0, "Br": 30.5}}, "structure": {"cell": {"a": 7.191, "c": 6.487}, "sites": [["Ta", "3d", 0.133, 0.867, 0], ["Se", "1a", 0, 0, 0.294], ["I", "1b", "1/3", "2/3", 0.753], ["Br", "3d", 0.501, 0.499, 0.2149], ["Br", "3d", 0.8322, 0.1678, 0.7409]], "relaxed_in": "r²SCAN+rVV10", "starting_structure": "a calculated one, made by putting other elements into a structure from the Materials Project or the Crystallography Open Database and relaxing it with the learned potential PET-OMat"}, "ground_state": {"method": "r²SCAN+rVV10", "program": "our DFT code", "energy_above_hull_meV_per_atom": 2, "magnetic_order": "none"}, "notes_on_the_results": {"notes": ["The remaining notes are on the crystal's structure and ground state.", "At its size, the gap in r²SCAN+rVV10 is typically 20 to 40% too narrow, by our tests, and can be under half the real one."]}, "run_times": {"this_property": ["Our DFT code, r²SCAN+rVV10 single point with Bader charges (11 atoms, 162 k-points): 64 s on 4 vCPUs (Intel Xeon)."]}}